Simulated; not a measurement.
{"formula": "SrGeN2", "space_group": "C2/c", "property": "Bader charges", "method": {"name": "r²SCAN, with Bader's analysis of the density", "program": "our DFT code", "known_error": "In our tests on over 100 crystals, our DFT code's and VASP's mean charges of an element differed by 0.01 e in the median, and by about 0.3 e at most, in perchlorates, where our DFT code's match a calculation with all the electrons."}, "notes": ["A Bader charge is not an oxidation state: in a salt it's usually smaller, and in an alloy it also counts how the atoms share the space.", "Our own script averages the atoms' charges, and gives any maximum of the density on a bond between two like atoms of a non-metal or metalloid to those atoms.", "The remaining notes are on the crystal's structure and ground state.", "The gap in r²SCAN is typically 20 to 30% too narrow, by our tests."], "caution": "The crystal's structure or ground state is in some doubt; see the notes after the results.", "values": {"mean_charges_e": {"Sr": 1.52, "Ge": 1.95, "N": -1.74}, "mean_basin_volumes_Å3": {"Sr": 16.2, "Ge": 9.1, "N": 15.6}}, "structure": {"cell": {"a": 8.771, "b": 8.771, "c": 11.951, "beta": 100.59}, "sites": [["Sr", "8f", 0.0338, 0.1877, 0.3852], ["Sr", "8f", 0.2149, 0.4383, 0.1084], ["Ge", "8f", 0.1009, 0.1883, 0.6584], ["Ge", "8f", 0.1466, 0.4359, 0.8416], ["N", "4e", 0, 0.4404, 0.25], ["N", "4e", 0, 0.9353, 0.25], ["N", "8f", 0.0458, 0.3121, 0.9361], ["N", "8f", 0.2046, 0.0627, 0.5689], ["N", "8f", 0.2476, 0.3119, 0.7504]], "relaxed_in": "r²SCAN", "starting_structure": "a calculated one from the Alexandria database"}, "ground_state": {"method": "r²SCAN", "program": "our DFT code", "energy_above_hull_meV_per_atom": 0, "magnetic_order": "none"}, "notes_on_the_results": {"notes": ["The remaining notes are on the crystal's structure and ground state.", "Learned potentials relaxed some other structures of this formula and put them higher, and DFT didn't calculate them, so one may still be lower."]}, "run_times": {"this_property": ["Our DFT code, r²SCAN single point with Bader charges (32 atoms, 100 k-points): 25 s on 16 vCPUs (AMD EPYC)."]}}